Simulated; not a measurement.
{"capacitor": "A film of polar (Pca2₁) Hf₀.₅Zr₀.₅O₂ (001), 12 cation planes thick, at the polar bulk's lattice, between Si-ended CoSi₂(001) electrodes", "model": "It's a periodic stack at 0 K, which starts as one domain with abrupt, coherent interfaces, though the search may move their outermost anions. One slab of the electrode joins the film's top to the next image's bottom, which shorts the capacitor. The cell's area is 26.4 Å², each plane has 2 of the film's cations, and the electrodes are strained onto it. The alloy is one ordered arrangement, with the same composition in every layer, so its gap can differ from a random alloy's. Unless a change is named, the film starts stoichiometric, with each face ending in half of a plane of O, one for each outermost cation. Polarisation is counted from the cubic fluorite's, with every O kept between its two planes of cations.", "method": "Plane-wave PAW DFT in VASP 6.6.1 at 520 eV, with 6 irreducible k-points, Gaussian smearing of 0.15 eV and no spin. For each face the learned potential PET-MAD proposed structures, from a basin-hopping search of the registry and the outermost atoms' places, at one orientation of the electrode. Where it found several low ones, they were ranked by three DFT steps each, in a film of 6 cation planes whose middle was held as in the bulk. The whole stack's atoms and its third cell vector were then relaxed in r²SCAN+rVV10, with PET-MAD proposing the steps. Every other method is a single point on that structure. A barrier is the distance from the Fermi level to the film's band edge, extrapolated to its outermost cations along the straight line of the electrostatic potential at its middle's atoms, whose slope is the field. In a polar (001) fluorite that line is fitted with a tail from each face, which falls to 31% a plane, so its field is the one that the middle would have without the faces' distortions. r²SCAN+rVV10's edges are those of a crystal that repeats the film's middle, on a Γ-centred mesh and without spin–orbit coupling. Each other method's edges are those, moved by its difference from r²SCAN+rVV10 in the bulk. r²SCAN+rVV10, PBEsol, LDA and RPBE, whose gaps are too small, are each self-consistent in the whole stack, as is TASK, whose gap is wider. The values with HSE06's edges keep r²SCAN+rVV10's potential and Fermi level in the stack. The polarisation is the Berry phase of the crystal that repeats the middle, and the displacement field adds the electrons' response to the film's field, by PBEsol's optical permittivity. A layer's offset is null where it lacks a fifth or more of the bulk's anions. A contact is a pair within 1.2 times the sum of its covalent radii, and isn't a bond where anions lie between two metals.", "known_errors": "These ideal interfaces miss our marks against measured ones, which are rough, oxidised and full of defects. Our 52 barriers with HSE06's edges are a mean of 0.6 eV (28%) off, counting three that we couldn't calculate as wholly wrong, and their changes between electrodes 0.47 eV (94%), with 71% of signs right. In GaN the Fermi level always came out too near the valence band, by up to 1.2 eV. In our own tests, HSE06 in the whole stack differed from its edges alone by a mean of 0.15 eV, and by up to 0.7 (25%). An electrode twice as thick moved two stacks' barriers by up to 0.07 eV (3%), and Quantum ESPRESSO matched VASP's PBEsol barriers to a mean of 0.01 eV (under 1%). The barriers' changes on switching also miss our mark. Eight are a mean of 0.7 eV (130%) from measured ones, which is worse than guessing no change. SrRuO₃'s screening length on BaTiO₃ is 2.1 and 3.4 times two measured ones. An electrode twice as thick moved two stacks' changes by 0.05 eV (14 and 10%). Faces of nearly the same energy can have very different barriers, and the search can miss a lower one. Between HfO₂, Hf₀.₅Zr₀.₅O₂ and ZrO₂ on one electrode, beyond the usual shift between those films, 30% of the barriers differed by over 0.25 eV (14% of their mean), and the worst by 2.5 eV, which can reverse the change on switching. So such a difference may come from the face that was found, and not from the film or electrode.", "numerical_checks": "The relaxation took 5 DFT points, and left a largest force of 0.023 eV/Å. With the faces' tails fitted, r²SCAN+rVV10's voltage across the film, as the top's barrier less the bottom's, is 0.01 V, where a plain line gives -0.03. A single point with spin ended with no moment over 0.05 µB. A finer k-mesh moves PBEsol's barriers by up to 0.013 eV (0.3% of its gap), and the voltage across the film from 0.031 to 0.038 V (by 22%).", "doubts": ["The electrode is strained by up to 5.1%."], "the_film's_bulk": {"lattice": "stress-free", "atoms_in_its_cell": 12, "that_cell's_r²SCAN+rVV10_edges_A": [5.245, 5.035, 5.057], "angles_deg": [90.0, 90.0, 90.0], "gaps_eV": {"r²SCAN+rVV10": 4.59, "PBEsol": 4.03, "LDA": 3.97, "RPBE": 4.14, "TASK": 5.33, "HSE06": 5.75}, "the_polar_phase's_r²SCAN+rVV10_polarisation_across_the_film_uC_per_cm2": 54.7, "its_PBEsol_optical_permittivity": 5.22}, "the_electrodes": {"crystal": "fluorite-type CoSi₂", "face": "Si-ended CoSi₂(001)", "r²SCAN+rVV10_bulk_a_b_c_A": [5.307, 5.307, 5.307], "principal_strains_to_fit_the_film_percent": [-1.2, -5.1], "atomic_planes": 7, "atoms_in_its_first_plane": {"Si": 4}}, "on_switching": {"about": "The downward state is the upward one inverted. Each polarity has its own lowest interfaces, so these include any change in their bonding or registry, which a real electrode may not follow. The effective screening length is ε₀ times the barrier's change over the displacement field's, and is negative where that bonding outweighs the imperfect screening.", "either_electrode": {"electron_barrier_with_the_polarisation_pointing_away_less_towards_it_eV": {"r²SCAN+rVV10": -0.01, "PBEsol": -0.03, "LDA": -0.04, "RPBE": -0.02, "TASK": -0.05, "the_methods_agree_in_sign": "too close to tell", "PBEsol_on_a_finer_k-mesh": -0.04}, "r²SCAN+rVV10_effective_screening_length_A": -0.001}}, "polarised_upwards": {"outcome": "It stays polar, with 100% of the bulk's polarisation across its middle.", "between_the_outermost_cation_planes_A": 27.82, "barriers_at_the_bottom_and_top_eV": {"HSE06's edges on r²SCAN+rVV10's line-up": {"for_electrons": [1.95, 1.96], "for_holes": [3.79, 3.78]}, "r²SCAN+rVV10": {"for_electrons": [1.53, 1.54], "for_holes": [3.06, 3.04]}, "PBEsol": {"for_electrons": [1.27, 1.3], "for_holes": [2.75, 2.72]}, "LDA": {"for_electrons": [1.21, 1.24], "for_holes": [2.76, 2.72]}, "RPBE": {"for_electrons": [1.36, 1.38], "for_holes": [2.77, 2.75]}, "TASK": {"for_electrons": [1.86, 1.92], "for_holes": [3.46, 3.4]}, "PBEsol_on_a_finer_k-mesh": {"for_electrons": [1.26, 1.3], "for_holes": [2.76, 2.72]}}, "upward_field_in_the_film_MV_per_cm": {"r²SCAN+rVV10": 0.0, "PBEsol": 0.1, "LDA": 0.1, "RPBE": 0.1, "TASK": 0.2}, "r²SCAN+rVV10_in_the_middle": {"upward_polarisation_of_its_structure_at_no_field_uC_per_cm2": 55.0, "upward_displacement_field_uC_per_cm2": 55.0, "strain_across_the_film_percent": 0.0}, "r²SCAN+rVV10_cation_planes_from_the_bottom": {"height_A": [0.0, 2.52, 5.05, 7.58, 10.11, 12.64, 15.17, 17.7, 20.23, 22.75, 25.26, 27.82], "cations'_offset_above_their_layer's_anions_A": [null, 0.29, 0.29, 0.29, 0.29, 0.29, 0.29, 0.29, 0.29, 0.3, 0.28, null], "that_offset_in_the_bulk_A": [0.29, 0.29, 0.29, 0.29, 0.29, 0.29, 0.29, 0.29, 0.29, 0.29, 0.29, 0.29], "states_at_the_Fermi_level_per_eV_and_cation": [0.051, 0.0059, 0.00021, 1.3e-05, 9e-07, 7e-08, 1.4e-07, 1.7e-06, 2.7e-05, 0.00038, 0.0048, 0.14], "cations'_mean_Bader_charge_e": [2.59, 2.67, 2.67, 2.67, 2.67, 2.67, 2.67, 2.67, 2.67, 2.67, 2.66, 2.3]}, "r²SCAN+rVV10_interfaces": {"bottom": {"outermost_cations_to_the_electrode's_first_plane_A": 2.85, "that_plane's_buckling_A": 0.1, "outermost_non-metals'_heights_beyond_those_cations_A": {"O": [1.22, 1.22]}, "contacts_from_the_film_to_the_electrode": [{"pair": "O–Si", "per_nm2": 7.6, "shortest_and_mean_A": [1.68, 1.68]}, {"pair": "Zr–Si", "per_nm2": 11.4, "shortest_and_mean_A": [3.16, 3.31]}, {"pair": "Hf–Si", "per_nm2": 11.4, "shortest_and_mean_A": [3.21, 3.32]}], "Bader_charge_of_the_electrode's_nearer_half_e_per_nm2": 4.17, "outermost_non-metals'_mean_Bader_charges_e": {"O": -1.5}, "search": "Of 192 structures relaxed on PET-MAD, no other was distinct and low enough to try in DFT."}, "top": {"outermost_cations_to_the_electrode's_first_plane_A": 2.31, "that_plane's_buckling_A": 0.07, "outermost_non-metals'_heights_beyond_those_cations_A": {"O": [0.62, 0.62]}, "contacts_from_the_film_to_the_electrode": [{"pair": "O–Si", "per_nm2": 7.6, "shortest_and_mean_A": [1.73, 1.73]}, {"pair": "Hf–Si", "per_nm2": 15.1, "shortest_and_mean_A": [2.82, 2.96]}, {"pair": "Zr–Si", "per_nm2": 15.1, "shortest_and_mean_A": [2.82, 2.93]}], "Bader_charge_of_the_electrode's_nearer_half_e_per_nm2": 1.62, "outermost_non-metals'_mean_Bader_charges_e": {"O": -1.49}, "search": "PET-MAD relaxed 192 structures, and DFT tried 3. In J/m² over the chosen one they had 0.00, 0.24, 0.01 in r²SCAN+rVV10, roughly, and 0.00, 0.15, 0.22 on PET-MAD."}}, "r²SCAN+rVV10_structure": {"formula": "O48Zr12Hf12Si16Co6", "cell_A": [[0.002, 5.035, 0.0], [-5.245, 0.0, 0.0], [-2.494, -0.051, 41.161]], "only_these_atoms_are_printed": "those from 0.7 Å inside the outermost cations' planes to 3.7 Å outside", "atoms_x_y_z_A": "Si -1.29 3.75 -2.90; Si -3.92 3.95 -2.89; Si -3.65 1.45 -2.81; Si -1.02 1.20 -2.80; O -4.02 3.97 -1.22; O -1.40 3.71 -1.22; Zr -2.79 2.64 -0.01; Hf -0.16 4.94 0.01; O -1.89 0.93 0.67; O -4.52 1.62 0.69; Hf -5.01 2.74 27.81; Zr -2.39 4.85 27.84; O -1.00 1.23 28.44; O -3.63 1.36 28.44; Si -3.70 3.78 30.10; Si -1.05 3.77 30.10; Si -1.05 1.25 30.17; Si -3.64 1.24 30.17; Co -2.37 2.51 31.41; Co -4.99 0.04 31.42"}}, "run_times": ["r²SCAN+rVV10 relaxation of the film's bulk crystal in VASP (12 atoms): 974 s on 32 vCPUs (AMD EPYC).", "r²SCAN+rVV10, PBEsol, LDA, RPBE, TASK band edges of the film's bulk crystal in VASP (12 atoms): 110 s on 32 vCPUs (AMD EPYC).", "HSE06 band edges of the film's bulk crystal in VASP (12 atoms): 2,856 s on 32 vCPUs (AMD EPYC).", "r²SCAN+rVV10 Berry phases and PBEsol optical permittivity of the film's bulk crystal in VASP (12 atoms): 1,084 s on 32 vCPUs (AMD EPYC).", "r²SCAN+rVV10 relaxation of an electrode's bulk crystal in VASP (12 atoms): 708 s on 16 vCPUs (AMD EPYC).", "search for an interface's structure with the learned potential PET-MAD, 2 runs (46 atoms): 319 to 328 s each on 32 vCPUs (AMD EPYC).", "first relaxation of a capacitor with the learned potential PET-MAD, 4 runs (58 to 94 atoms): 16 to 22 s each on 8 vCPUs (AMD EPYC).", "r²SCAN+rVV10 relaxation of a capacitor in VASP, with steps from PET-MAD, 4 runs (58 to 94 atoms): 584 to 1,924 s each on 32 vCPUs (AMD EPYC, Intel Xeon).", "r²SCAN+rVV10 single point of a capacitor in VASP, with Bader charges by critic2 (94 atoms): 727 s on 32 vCPUs (Intel Xeon).", "PBEsol, LDA, RPBE single points of a capacitor in VASP (94 atoms): 866 s on 32 vCPUs (AMD EPYC).", "PBEsol single point of a capacitor in VASP (94 atoms): 580 s on 32 vCPUs (AMD EPYC).", "r²SCAN+rVV10 single point of a capacitor with spin in VASP (94 atoms): 1,894 s on 32 vCPUs (Intel Xeon).", "TASK single point of a capacitor in VASP (94 atoms): 773 s on 32 vCPUs (AMD EPYC).", "r²SCAN+rVV10 band edges and Berry phase of a crystal that repeats the film's middle in VASP (12 atoms): 100 s on 32 vCPUs (Intel Xeon)."]}